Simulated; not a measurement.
{"formula": "Na2Ti2As2O", "space_group": "I4/mmm", "property": "relaxed structure and ground state", "method": {"name": "LAK", "program": "VASP 6.6.1", "in_general": "The crystal is relaxed with density functional theory in VASP, a plane-wave PAW code, using LAK, a meta-GGA functional, with spin. DFT starts from a learned potential's guess (PET-MAD or PET-OMat) where that lies near the starting structure, and from the starting structure too where the guess goes far. A few collinear magnetic orders are tried wherever a moment survives, and the relaxation keeps the starting symmetry unless such an order lowers it. All this is at 0 K, for perfectly ordered crystals, without zero-point energy, spin–orbit coupling, a Hubbard U or long-range dispersion forces. VASP gives the energies, forces and stresses, and our own optimiser moves the atoms and the cell, with the stress corrected for the finite cutoff."}, "caution": "Some of these results are doubtful; see the notes after them.", "values": {"volume_Å3_per_atom": 18.24, "density_g_per_cm3": 4.0, "formation_energy_eV_per_atom": -1.375, "band_gap_eV": 0.16, "least_direct_gap_eV": 0.28, "magnetic_order": "antiferromagnetic", "net_spin_moment_μB_per_formula_unit": 0.0, "largest_atomic_spin_moment_μB": 0.53}, "structure": {"cell": {"a": 4.101, "c": 15.182}, "sites": [["Na", "4e", 0, 0, 0.18], ["Ti", "4c", 0, 0.5, 0], ["As", "4e", 0, 0, 0.3801], ["O", "2a", 0, 0, 0]], "relaxed_in": "LAK", "starting_structure": "a calculated one from the Materials Project", "before_relaxation": {"space_group": "I4/mmm", "cell": {"a": 4.07, "c": 15.477}, "sites": [["Na", "4e", 0, 0, 0.182], ["Ti", "4c", 0, 0.5, 0], ["As", "4e", 0, 0, 0.3825], ["O", "2a", 0, 0, 0]]}}, "notes_on_the_results": {"notes": ["Relaxed Na₂Ti₂As₂O: space group I4/mmm, 7 atoms in the primitive cell, 18.24 Å³ per atom, 4.00 g/cm³", "Neighbours: Na has 1 O at 2.73 Å and 5 As at 3.04 Å [NaOAs₅ octahedron, angles 73 to 107°]. Ti has 2 O at 2.05 Å (180° apart), 4 As at 2.74 Å and 4 Ti at 2.90 Å [TiO₂As₄ octahedron, angles 83 to 97°]. As has 4 Ti at 2.74 Å and 5 Na at 3.04 Å. O has 4 Ti at 2.05 Å and 2 Na at 2.73 Å. The shortest Na–Ti distance is 3.42 Å and Na–Na 3.60 Å.", "Formation energy: −1.375 eV per atom, from bcc Na (space group Im-3m), ω-Ti (space group P6/mmm, ferrimagnetic in LAK, unlike the real metal; LAK puts this form 16 meV per atom lower than hcp Ti), grey As (space group R-3m) and O₂ molecules.", "Magnetism: antiferromagnetic, with no net moment. Spins are opposed in half of the Ti–Ti pairs at 2.90 Å and in half at 4.10 Å. The pairs that O bridges at over 140° are Ti–O–Ti at 4.10 Å (180°), all opposed. The moments within atomic spheres, whose radii are about 0.4 of each atom's shortest bond and so grow with it, are Ti ±0.52; As ±0.07 and 0.00 μB.", "This is the lowest state found from ten collinear starts. On the structure relaxed from parallel spins, rougher runs with fewer k-points give the states these energies in meV per Ti, by the share of Ti–Ti pairs that are opposed: this order (half at 2.90 Å, half at 4.11 Å and half at 7.58 Å), −7.7; parallel, 0; none at 2.90 Å, none at 4.11 Å and all at 7.58 Å, +5.3; 1/4 at 2.90 Å, half at 4.11 Å and none at 7.58 Å, +9.9; half at 2.90 Å, all at 4.11 Å and none at 7.58 Å (0.3 μB on Ti), +55. With each relaxed and with the full k-points, this state lies 22 meV per Ti below parallel spins. The list leaves out further states, from +8.7 up.", "This order shifts atoms by up to 0.04 Å, which is averaged out in the structure above.", "Band gap (LAK): 0.16 eV, indirect. The least direct gap is 0.28 eV. That is in the zone of the magnetic cell, which is 4 times as large as the crystal's primitive cell and folds its bands."]}, "run_times": {"this_calculation": ["The learned potential PET-MAD, first guess at the structure, which DFT may not use (7 atoms): 23 s on 4 vCPUs (AMD EPYC).", "VASP, LAK single point, 8 runs (light settings): from 83 s (7 atoms, 243 k-points) to 34 min (7 atoms, 432 k-points, spin-polarised) on 4 vCPUs (Intel Xeon), summing to 82 min.", "VASP, LAK single point, 9 runs (spin-polarised): from 6.0 min (14 atoms, 128 k-points, light settings) to 36 min (28 atoms, 45 k-points) on 16 vCPUs, summing to 2.6 h.", "The learned potential PET-OMat, finite-difference Hessian to precondition DFT's relaxation, 2 runs: 11 s (7 atoms) and 12 s (28 atoms) on 4 vCPUs (AMD EPYC).", "VASP, LAK relaxation (7 atoms, 243 k-points, spin-polarised, 5 steps): 15 min on 16 vCPUs (Intel Xeon).", "VASP, LAK relaxation (28 atoms, 45 k-points, spin-polarised, 4 steps): 53 min on 32 vCPUs (AMD EPYC).", "VASP, LAK single point with band energies (28 atoms, 45 k-points, bands at 190 k-points, spin-polarised): 1.9 h on 32 vCPUs (AMD EPYC).", "Together these used 139 vCPU-hours."]}}